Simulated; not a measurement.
{"formula": "Nb5S8", "space_group": "C2/m", "property": "band gap", "method": {"name": "HSE06, without phonons or spin–orbit coupling", "program": "dft", "known_error": "In our tests HSE06 left no gap in two magnets that are measured to have one of about 1 eV or more."}, "notes": ["The calculation keeps the crystal's symmetry, so it could miss a gap that needs orbitals or charges to order, or atoms to pair.", "Spin–orbit coupling, which is left out, can open a gap in a partly filled 4d or 5d shell.", "An atomic sphere holds only a third to three quarters of a 4d or 5d ion's spin.", "The remaining notes are on the crystal's structure and ground state.", "r²SCAN+rVV10 can give a metal moments that are too large, or that the real one lacks, and can choose the wrong order."], "values": {"band_gap_eV": 0.0, "sizes_of_the_largest_moments_within_atomic_spheres_μB": {"Nb": 0.89}}, "structure": {"cell": {"a": 25.383, "b": 3.305, "c": 5.791, "beta": 102.48}, "sites": [["Nb", "2a", 0, 0, 0], ["Nb", "4i", 0.13, 0, 0.1308], ["Nb", "4i", 0.3708, 0, 0.361], ["S", "4i", 0.0648, 0, 0.7383], ["S", "4i", 0.1924, 0, 0.8612], ["S", "4i", 0.3085, 0, 0.6391], ["S", "4i", 0.4358, 0, 0.7555]], "relaxed_in": "r²SCAN+rVV10", "starting_structure": "a guess, made by putting other elements into another crystal's structure, and relaxing or resizing it with learned potentials"}, "ground_state": {"method": "r²SCAN+rVV10", "program": "dft", "energy_above_hull_meV_per_atom": 40, "band_gap_eV": 0.0, "magnetic_order": "antiferromagnetic"}, "notes_on_the_results": {"notes": ["The remaining notes are on the crystal's structure and ground state.", "Another structure of this formula, one from the Materials Project in space group P312, lies 29 meV per atom below the crystal."]}, "run_times": {"this_property": ["HSE06 single point with band energies, 2 runs (26 atoms, 36 k-points, bands at 10 k-points, spin-polarised): 20 to 22 min each on 32 vCPUs (AMD EPYC).", "PBEsol+U single point, 6 runs (26 atoms, 9 k-points, spin-polarised): 11 to 13 s each on 4 vCPUs (AMD EPYC), summing to 72 s.", "PBEsol+U search for the lowest filling of the orbitals (26 atoms, 9 k-points, spin-polarised, light settings): 38 s on 4 vCPUs (AMD EPYC).", "Together these used 23 vCPU-hours."]}}